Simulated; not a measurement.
{"formula": "Ba2ScTaO6", "space_group": "Fm-3m", "property": "point defect", "of": {"defect": "Ba vacancy"}, "method": {"name": "r²SCAN supercell at one k-point, searched from several starting structures in PBEsol, corrected for its size, and set against HSE06's band edges", "program": "VASP 6.6.1, with our DFT code for the band edges and the permittivity, and pydefect 0.10.1 for the correction", "known_error": "This sort of defect wasn't checked systematically, but donors' levels deeper than 0.1 eV were 0.4 eV from measured ones on average, and anion vacancies' 0.6 eV, and localised holes were up to 0.8 eV too deep; formation energies were 0.5 eV off for Schottky and Frenkel pairs, nearly all in halides, and a like calculation of neutral oxygen vacancies was 0.8 eV off."}, "notes": ["At a charge of 0 or above, the vacancy's holes can bond the anions around it in many ways. So further starting structures brought those anions together, or moved one towards the empty site. The most promising new structures, if any, were also relaxed in r²SCAN, and count where it finds them clearly lower. A still lower one isn't ruled out.", "Only the nearest neighbours are listed, so longer bonds may be left out. In such a compound of Ta, HSE06's gap may be too wide as well as too narrow, and the levels' depths err with it. The edges' error also passes into the formation energies of charged states, and of those with a shallow or localised carrier.", "The remaining notes are on the crystal's structure and ground state.", "In a wide-gap oxide of Ti, V, Nb, Ta, Mo or W, the gap in r²SCAN is typically 0 to 15% below the measured edge of absorption, by our tests."], "caution": "Some of these results are doubtful; see the notes after them.", "structure": {"cell": {"a": 8.237}, "sites": [["Ba", "8c", 0.25, 0.25, 0.25], ["Sc", "4a", 0, 0, 0], ["Ta", "4b", 0.5, 0.5, 0.5], ["O", "24e", 0.2574, 0, 0]], "relaxed_in": "r²SCAN", "starting_structure": "a calculated one from the Materials Project"}, "values": {"host_band_gap_eV": 4.66, "stable_charges": [2, -1, -2], "further_charges_may_be_stable": true, "transition_levels": [{"charges": "+2/-1", "above_valence_band_eV": 0.2, "below_conduction_band_eV": 4.46}, {"charges": "-1/-2", "above_valence_band_eV": 0.57, "below_conduction_band_eV": 4.09, "kind": "hole localised at the defect"}], "formation_energy_with_fermi_level_at_valence_band_top_eV": {"+2": 3.92, "0": 4.46, "-1": 4.52, "-2": 5.09}, "formation_energy_with_fermi_level_in_mid_gap_eV": 0.43, "growth_for_these_energies": {"favours_the_defect": "most", "chemical_potentials_from_elements_at_0_K_eV": {"Ba": -5.96}, "in_equilibrium_with": ["O₂ gas at 1000 K and 1 bar", "solid Sc₂O₃ from the Materials Project", "solid BaTa₂O₆ (structure by analogy)"]}, "opposite_growth": {"chemical_potentials_from_elements_at_0_K_eV": {"Ba": 0.0}, "in_equilibrium_with": ["elemental Ba"], "adds_to_formation_energy_eV": 5.96}, "unpaired_electrons": {"+2": 0, "-1": 1, "-2": 0}, "capture_of_a_carrier": {"charge_before": -1, "captures": "electron", "zero_phonon_line_eV": 4.09, "relaxation_energy_eV": 1.06, "mean_phonon_energy_meV": 52, "huang_rhys_factor": 20.3, "classical_barrier_to_nonradiative_capture_eV": 2.15, "emission_peak_if_radiative_eV": 3.02, "emission_width_at_300_K_eV": 0.63}}, "ground_state": {"method": "r²SCAN", "program": "our DFT code", "energy_above_hull_meV_per_atom": 0, "magnetic_order": "none"}, "notes_on_the_results": {"notes": ["Charges from +2 to −2 were calculated, in a supercell of 60 atoms whose images lie 10.1 Å apart. There, at one mean-value k-point, away from Γ, VASP relaxed 22 defect structures with PBEsol, and then, with r²SCAN, the best at each charge that the defect held. A relaxation stops, often at its first step in the second functional, once it is predicted to gain under 4 meV more in the first or 8 meV in the second, and that gain is counted. One that runs out of steps may have up to 50 meV left. The size correction (after Kumagai and Oba) uses a static permittivity of 38.", "Aligned by the mean electrostatic potential, HSE06's valence-band top lies 0.72 eV below r²SCAN's, and its conduction-band bottom 0.35 eV above r²SCAN's, whose gap is 3.59 eV with the supercell's settings. These values leave out spin–orbit coupling, which narrows the ground state's gap by 0.07 eV. Unless it is said below, a deep level stays put while those edges move, so its depth changes by that edge's shift.", "The level (+2/−1) is where those two charges cross, but the charge +1 may be stable between them, since its electron might trap itself in so polar a crystal, and no distortion that would trap it was calculated. Whatever that state's energy, the charges +2 and 0 cross 0.27 eV above the valence-band top and 4.39 eV below the conduction-band bottom. At the level (−1/−2) the hole is localised on a single O (one with 3 Ba, 1 Sc and 1 Ta neighbours). Its energy is taken from the orbital that it empties, in the distorted cell with that orbital filled, since r²SCAN would spread it out, and moves with the valence-band top from r²SCAN to HSE06.", "At a charge of −2, its 12 nearest O (at first 2.91 Å away) move about 0.1 Å outwards. At a charge of +2, one O atom nearby moves 1.4 Å, and then has 1 O at 1.50 Å, while one other O atom moves 1.3 Å towards the site, and 4 atoms have between them formed 2 O–O bonds of 1.51 Å. At a charge of −1 the defect has the localised hole. 65% of its orbital is on one O, with 15% in all on two more O nearby. The first O's bond to Ta, of 1.97 Å, lengthens by 0.14 Å, its bond to Sc, of 2.10 Å, lengthens by 0.07 Å, and its 3 bonds to Ba, of 2.82 to 2.92 Å, change by between −0.01 and +0.14 Å.", "At a charge of 0 it or the atoms near it can rearrange, but the best such structure that was found misses being stable by 0.15 eV where it comes nearest: its 12 nearest O (at first 2.91 Å away) move by up to 0.2 Å outwards and 0.6 Å inwards, and two O have formed a bond of 1.53 Å.", "At a charge of −1 the defect can capture an electron from the conduction-band bottom, which frees 4.09 eV. The atoms then move, by 2.4 amu^½ Å in mass-weighted distance, and give 1.06 eV to phonons, so the emission peaks at 3.02 eV. Of that relaxation, 0.44 eV is the correction for the cell's size, mostly for the ions' polarisation beyond it. The motion and its forces are only those within the cell. By the forces that set off that motion, the phonons' mean energy is 52 meV, and so the Huang–Rhys factor is 20. That makes the band 0.56 eV wide at half its height in the cold, and 0.63 eV at 300 K. The two states' parabolas cross 2.1 eV up, which is the classical barrier to capture without light. Any error in HSE06's gap passes into these energies. Stiff modes rule the phonons' mean energy, so the Huang–Rhys factor is a lower bound. In our tests in GaN, this method's emission peaks were 0.15 to 0.9 eV too low.", "These further numbers aren't settled. With a calculated band mass of 0.84 free-electron masses, a hydrogen-like model would bind the electron at a charge of +1 by roughly 0.031 eV.", "By this method a hole also traps itself in the perfect crystal, by 0.33 eV, so no more than the rest of its depth binds it to the defect.", "O₂ is taken as no richer than at 1000 K and 1 bar, and all else is at 0 K. With the Fermi level less than 2.11 eV below the conduction-band bottom its energy is below zero, so it would form until it had pushed the Fermi level back."]}, "run_times": {"this_property": ["Our DFT code, HSE06 single point (10 atoms, 4×4×4 k-mesh): 11 s on 16 vCPUs (AMD EPYC).", "Our DFT code, r²SCAN single point with band energies (10 atoms, 5×5×5 k-mesh, bands at 4 k-points): 7 s on 4 vCPUs (AMD EPYC).", "Our DFT code, r²SCAN DFPT Γ-point phonons, permittivity and Born charges with their ground state (10 atoms, 4×4×4 k-mesh, further k-points of its own for the field's response): 33 s on 4 vCPUs (AMD EPYC).", "pydefect, finite-size charge corrections, 23 runs: 2 to 5 s each on 4 vCPUs (Intel Xeon), summing to 68 s.", "Its runs, timed or not, include those on the perfect crystal, and any on an element, but not those behind its hull of competing phases."]}}